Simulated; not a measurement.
{"formula": "C11H8IN3O2", "space_group": "P-1", "property": "spin–orbit splittings at the band edges", "method": {"name": "r²SCAN with spin–orbit coupling", "program": "dft", "known_error": "In our tests on 11 semiconductors with no atom heavier than tellurium, r²SCAN's split-off energies were typically 5% under the measured ones (in Carrier and Wei, arXiv:cond-mat/0403409), while its gaps are usually too narrow, and its spin splittings have had only one test against measurement (Sakano et al., arXiv:1205.3005)."}, "notes": ["The bands, and so the gap, were made self-consistent with spin–orbit coupling, with no atom moved.", "The crystal has an inversion, which with time reversal keeps every level twofold, so no band's spins are split.", "Coordinates of k are in the reciprocal axes of the conventional cell.", "The remaining notes are on the crystal's structure and ground state.", "In a crystal of molecules, the gap in r²SCAN+rVV10 was typically 35 to 45% narrower than by G₀W₀ in our tests."], "values": {"r²SCAN_gap_without_the_coupling_eV": 2.7, "r²SCAN_gap_with_the_coupling_eV": 2.65, "valence_top_at": "near k = (0.33, 0.33, 0.04)", "conduction_bottom_at": "near k = (0.38, −0.21, 0.33)", "valence_spin_splitting_meV": 0, "valence_spin_splitting_coefficient_α_eV_Å": 0, "conduction_spin_splitting_meV": 0, "conduction_spin_splitting_coefficient_α_eV_Å": 0}, "structure": {"cell": {"a": 6.695, "b": 7.887, "c": 10.979, "alpha": 83.86, "beta": 78.02, "gamma": 85.41}, "sites": [["C", "2i", 0.0058, 0.0263, 0.2808], ["C", "2i", 0.0226, 0.626, 0.1311], ["C", "2i", 0.0267, 0.7744, 0.0486], ["C", "2i", 0.0941, 0.1901, 0.5512], ["C", "2i", 0.1097, 0.7468, 0.439], ["C", "2i", 0.1464, 0.0502, 0.6307], ["C", "2i", 0.2095, 0.9658, 0.2716], ["C", "2i", 0.2254, 0.5756, 0.132], ["C", "2i", 0.2515, 0.2674, 0.4597], ["C", "2i", 0.2609, 0.8254, 0.3504], ["C", "2i", 0.3669, 0.0548, 0.1759], ["H", "2i", 0.0311, 0.8651, 0.7814], ["H", "2i", 0.0991, 0.1493, 0.9803], ["H", "2i", 0.1483, 0.6388, 0.5012], ["H", "2i", 0.2943, 0.4689, 0.1816], ["H", "2i", 0.3045, 0.003, 0.6231], ["H", "2i", 0.3477, 0.9374, 0.8959], ["H", "2i", 0.4189, 0.7773, 0.3415], ["H", "2i", 0.4909, 0.6985, 0.0254], ["O", "2i", 0.3211, 0.1787, 0.1074], ["O", "2i", 0.4448, 0.0098, 0.8282], ["N", "2i", 0.2193, 0.8126, 0.0018], ["N", "2i", 0.3367, 0.6912, 0.0537], ["N", "2i", 0.3819, 0.3278, 0.3856], ["I", "2i", 0.233, 0.4933, 0.7688]], "relaxed_in": "r²SCAN+rVV10", "starting_structure": "a measured one from the Crystallography Open Database"}, "ground_state": {"method": "r²SCAN+rVV10", "program": "dft", "energy_above_hull_meV_per_atom": 301, "magnetic_order": "none"}, "notes_on_the_results": {"notes": ["Without the coupling, neither edge is a threefold level that lies clear of the other bands, so no split-off energy is given."]}, "run_times": {"this_property": ["r²SCAN single point, 2 runs (50 atoms): 12 s (18 k-points) and 18 s (72 k-points) on 16 vCPUs (Intel Xeon).", "r²SCAN single point with band energies, 3 runs (50 atoms, 18 k-points): from 11 s (bands at 45 k-points) to 24 s (bands at 30 k-points) on 16 vCPUs, summing to 58 s.", "r²SCAN+SOC single point with band energies (50 atoms, 18 k-points, with a search for the band edges over many further k-points): 35 s on 16 vCPUs (Intel Xeon).", "Together these used 33 vCPU-minutes."]}}